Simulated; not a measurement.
{"series": "A molecule breaks one of a surface atom's bonds (the etchant: HF; the surface: α-quartz SiO₂(10-10) with 7.6 vicinal silanols per nm²; the site: 1; the bond: to *O (a back bond); the atom's end groups: F₃; the atom's bonds to the solid: 1; the earlier steps: 2 × HF)", "what_changes": "the proton's relay", "about": "These values are gathered from the members' own records, and the series may have further members that aren't given here. A pair of members is compared in the methods that have both. The methods disagree on it if two put it in opposite orders, each by more than any stated margin, and it's otherwise too close to tell if one is within that margin. Signs are counted likewise. A percentage is null where the mean size is within the margin. Agreement between methods doesn't show that they're right.", "quantities": [{"quantity": "the barrier from the lowest earlier minimum on the surface to the saddle, in eV"}, {"quantity": "the largest rise on the whole way from the reactants to the products, any desorption included, in eV"}, {"quantity": "the saddle's energy from the gas, in eV"}, {"quantity": "the adsorption energy, in eV", "methods_and_checks": [{"for": ["HF", "NH₃", "a group of the surface", "none"], "about": "Plane-wave PAW DFT on slabs in VASP 6.6.1, with no zero-point terms. A learned potential proposed the structures, r²SCAN+rVV10 converged them, and any other method is a single point on those. Where 17 saddles from the same search were set against experiments, mostly for small molecules on silicon and metals, r²SCAN+rVV10's energy from the gas was off by 0.38 eV on average (70% of their mean size), and too low in 16. Against seven measured activation energies of eliminations from silanes, halodisilanes and germanes in the gas, r²SCAN+rVV10 with zero-point terms was off by 0.18 eV on average (8%), and missed our mark on the changes between like reactions (0.28 eV off, or about 100% of their mean size). On those molecules ωB97M-V (7%) and CCSD(T) (5%) met our marks. The highest step of one atom's removal didn't predict the measured activation energies of eight whole etches of Si and SiO₂, and missed our mark. Three of those, all by halogens or their atoms, had a stage for which no path to a stable product was found, and the other five were off by 0.8 eV on average (about 80%). These checks, and any counts of repeated searches, are from calculations in our DFT code, another code. The quickest 26 of 28 steps that were searched afresh in both codes had the same sort of outcome, though in one a search found only a part of the path. Their r²SCAN+rVV10 barriers and other energies differed by a mean 0.018 eV (under 2%), and by at most 0.05 eV but for two reaction energies (0.13 and 0.28 eV), whose searches probably found different products. The other 2 weren't compared. RPBE has no dispersion term, so can put a state that dispersion binds, as it does a large adsorbed molecule, far too high. The methods' agreement is therefore also counted without it. A value “on a cluster” is a hybrid's on the slab, corrected to the named method on a cluster that is cut from it, and so isn't independent of that hybrid's."}, {"for": ["H₂O"], "about": "Plane-wave PAW DFT on slabs in VASP 6.6.1, with no zero-point terms. A learned potential proposed the structures, r²SCAN+rVV10 converged them, and any other method is a single point on those. Where 17 saddles from the same search were set against experiments, mostly for small molecules on silicon and metals, r²SCAN+rVV10's energy from the gas was off by 0.38 eV on average (70% of their mean size), and too low in 16. Against seven measured activation energies of eliminations from silanes, halodisilanes and germanes in the gas, r²SCAN+rVV10 with zero-point terms was off by 0.18 eV on average (8%), and missed our mark on the changes between like reactions (0.28 eV off, or about 100% of their mean size). On those molecules ωB97M-V (7%) and CCSD(T) (5%) met our marks. The highest step of one atom's removal didn't predict the measured activation energies of eight whole etches of Si and SiO₂, and missed our mark. Three of those, all by halogens or their atoms, had a stage for which no path to a stable product was found, and the other five were off by 0.8 eV on average (about 80%). These checks, and any counts of repeated searches, are from calculations in our DFT code, another code. The quickest 26 of 28 steps that were searched afresh in both codes had the same sort of outcome, though in one a search found only a part of the path. Their r²SCAN+rVV10 barriers and other energies differed by a mean 0.018 eV (under 2%), and by at most 0.05 eV but for two reaction energies (0.13 and 0.28 eV), whose searches probably found different products. The other 2 weren't compared. RPBE has no dispersion term, so can put a state that dispersion binds, as it does a large adsorbed molecule, far too high. The methods' agreement is therefore also counted without it."}], "agreement": {"margin": 0.03, "all methods but CCSD(T) on a cluster and RPBE and ωB97M-V on a cluster": {"on_each_pair's_order": {"agree": 9, "disagree": 0, "too_close_to_tell": 1}}, "all methods": {"on_each_pair's_order": {"agree": 8, "disagree": 1, "too_close_to_tell": 1}}, "HSE06-D3(BJ) against r²SCAN+rVV10": {"on_each_pair's_order": {"agree": 9, "disagree": 0, "too_close_to_tell": 1}, "mean_difference": 0.122, "mean_absolute_difference_as_percent_of_the_mean_size": 10.6}, "rev-vdW-DF2 against r²SCAN+rVV10": {"on_each_pair's_order": {"agree": 9, "disagree": 0, "too_close_to_tell": 1}, "mean_difference": 0.1, "mean_absolute_difference_as_percent_of_the_mean_size": 8.7}, "RPBE against r²SCAN+rVV10": {"on_each_pair's_order": {"agree": 8, "disagree": 1, "too_close_to_tell": 1}, "mean_difference": 0.652, "mean_absolute_difference_as_percent_of_the_mean_size": 56.6}, "ωB97M-V on a cluster against r²SCAN+rVV10": {"on_each_pair's_order": {"agree": 5, "disagree": 0, "too_close_to_tell": 1}, "mean_difference": 0.135, "mean_absolute_difference_as_percent_of_the_mean_size": 12.3}, "CCSD(T) on a cluster against r²SCAN+rVV10": {"on_each_pair's_order": {"agree": 3, "disagree": 0}, "mean_difference": 0.203, "mean_absolute_difference_as_percent_of_the_mean_size": 16.4}}}, {"quantity": "the reaction energy, in eV", "methods_and_checks": [{"for": ["HF", "NH₃", "a group of the surface", "none"], "about": "Plane-wave PAW DFT on slabs in VASP 6.6.1, with no zero-point terms. A learned potential proposed the structures, r²SCAN+rVV10 converged them, and any other method is a single point on those. Where 17 saddles from the same search were set against experiments, mostly for small molecules on silicon and metals, r²SCAN+rVV10's energy from the gas was off by 0.38 eV on average (70% of their mean size), and too low in 16. Against seven measured activation energies of eliminations from silanes, halodisilanes and germanes in the gas, r²SCAN+rVV10 with zero-point terms was off by 0.18 eV on average (8%), and missed our mark on the changes between like reactions (0.28 eV off, or about 100% of their mean size). On those molecules ωB97M-V (7%) and CCSD(T) (5%) met our marks. The highest step of one atom's removal didn't predict the measured activation energies of eight whole etches of Si and SiO₂, and missed our mark. Three of those, all by halogens or their atoms, had a stage for which no path to a stable product was found, and the other five were off by 0.8 eV on average (about 80%). These checks, and any counts of repeated searches, are from calculations in our DFT code, another code. The quickest 26 of 28 steps that were searched afresh in both codes had the same sort of outcome, though in one a search found only a part of the path. Their r²SCAN+rVV10 barriers and other energies differed by a mean 0.018 eV (under 2%), and by at most 0.05 eV but for two reaction energies (0.13 and 0.28 eV), whose searches probably found different products. The other 2 weren't compared. RPBE has no dispersion term, so can put a state that dispersion binds, as it does a large adsorbed molecule, far too high. The methods' agreement is therefore also counted without it. A value “on a cluster” is a hybrid's on the slab, corrected to the named method on a cluster that is cut from it, and so isn't independent of that hybrid's. A relay comes back unchanged, so it can't change this energy. Any differences here only show which forms of the surface and the product each case's search found."}, {"for": ["H₂O"], "about": "Plane-wave PAW DFT on slabs in VASP 6.6.1, with no zero-point terms. A learned potential proposed the structures, r²SCAN+rVV10 converged them, and any other method is a single point on those. Where 17 saddles from the same search were set against experiments, mostly for small molecules on silicon and metals, r²SCAN+rVV10's energy from the gas was off by 0.38 eV on average (70% of their mean size), and too low in 16. Against seven measured activation energies of eliminations from silanes, halodisilanes and germanes in the gas, r²SCAN+rVV10 with zero-point terms was off by 0.18 eV on average (8%), and missed our mark on the changes between like reactions (0.28 eV off, or about 100% of their mean size). On those molecules ωB97M-V (7%) and CCSD(T) (5%) met our marks. The highest step of one atom's removal didn't predict the measured activation energies of eight whole etches of Si and SiO₂, and missed our mark. Three of those, all by halogens or their atoms, had a stage for which no path to a stable product was found, and the other five were off by 0.8 eV on average (about 80%). These checks, and any counts of repeated searches, are from calculations in our DFT code, another code. The quickest 26 of 28 steps that were searched afresh in both codes had the same sort of outcome, though in one a search found only a part of the path. Their r²SCAN+rVV10 barriers and other energies differed by a mean 0.018 eV (under 2%), and by at most 0.05 eV but for two reaction energies (0.13 and 0.28 eV), whose searches probably found different products. The other 2 weren't compared. RPBE has no dispersion term, so can put a state that dispersion binds, as it does a large adsorbed molecule, far too high. The methods' agreement is therefore also counted without it. A relay comes back unchanged, so it can't change this energy. Any differences here only show which forms of the surface and the product each case's search found."}], "agreement": {"margin": 0.03, "all methods but CCSD(T) on a cluster and RPBE and ωB97M-V on a cluster": {"on_each_pair's_order": {"agree": 0, "disagree": 0, "too_close_to_tell": 10}}, "all methods": {"on_each_pair's_order": {"agree": 0, "disagree": 0, "too_close_to_tell": 10}}, "HSE06-D3(BJ) against r²SCAN+rVV10": {"on_each_pair's_order": {"agree": 0, "disagree": 0, "too_close_to_tell": 10}, "mean_difference": 0.012, "mean_absolute_difference_as_percent_of_the_mean_size": 5.1}, "rev-vdW-DF2 against r²SCAN+rVV10": {"on_each_pair's_order": {"agree": 0, "disagree": 0, "too_close_to_tell": 10}, "mean_difference": -0.078, "mean_absolute_difference_as_percent_of_the_mean_size": 33.3}, "RPBE against r²SCAN+rVV10": {"on_each_pair's_order": {"agree": 0, "disagree": 0, "too_close_to_tell": 10}, "mean_difference": -0.55, "mean_absolute_difference_as_percent_of_the_mean_size": 235.0}, "CCSD(T) on a cluster against r²SCAN+rVV10": {"on_each_pair's_order": {"agree": 0, "disagree": 0, "too_close_to_tell": 1}, "mean_difference": 0.01, "mean_absolute_difference_as_percent_of_the_mean_size": 4.5}, "ωB97M-V on a cluster against r²SCAN+rVV10": {"on_each_pair's_order": {"agree": 0, "disagree": 0, "too_close_to_tell": 1}, "mean_difference": 0.025, "mean_absolute_difference_as_percent_of_the_mean_size": 11.4}}}]}